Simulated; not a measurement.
{"formula": "LaMgGa", "space_group": "P-62m", "property": "surface energy and work function", "of": {"face": "(0 0 0 1)", "terminations": ["Mg3Ga2, with La3Ga at 2.31 Å beneath it as cut", "La3Ga, with Mg3Ga2 at 2.32 Å beneath it as cut"]}, "method": {"name": "r²SCAN on a slab", "program": "dft", "known_error": "In our r²SCAN tests, work functions were 0.2 eV too low on average and up to 0.7 (37 faces of 16 crystals), and five elements' mean surface energies within 21% of measurement; compounds' are untested."}, "notes": ["The surface stress is rough: in our test on one face of a metal, it went from 0.8 to 1.9 N/m with the mesh and the thickness.", "The cut breaks 18.1 La–Mg (3.44 to 3.62 Å), 12.1 La–Ga (3.24 Å) and 6.0 Mg–Ga (2.95 Å) bonds per nm², for the two new faces together.", "The slab's two sides differ, so its energy and stress are their means, and any pair of numbers is in the order of the terminations.", "The slab is bare and stoichiometric. A learned potential (PET-OMat) chose its cut and starting positions, from which r²SCAN relaxed it, with its middle held. A reconstruction may have been missed, and no other thickness was tried."], "structure": {"cell": {"a": 7.582, "c": 4.63}, "sites": [["La", "3f", 0.4234, 0, 0], ["Mg", "3g", 0.7589, 0, 0.5], ["Ga", "1a", 0, 0, 0], ["Ga", "2d", "1/3", "2/3", 0.5]], "relaxed_in": "r²SCAN", "starting_structure": "a measured one from the Crystallography Open Database", "slab": {"atoms": 27, "thickness_A": 13.9, "surface_cell": {"a": 7.58, "b": 7.58, "gamma": 120.0}}}, "values": {"mean_surface_energy_J_per_m2": 1.16, "work_function_eV": [3.68, 2.86], "mean_tensile_surface_stress_averaged_over_directions_N_per_m": 0.5, "outer_atoms_move_out_from_slab_middle_A": [{"Mg": -0.07, "Ga": -0.25}, {"La": -0.1, "Ga": -0.05}]}, "ground_state": {"method": "r²SCAN", "program": "dft", "energy_above_hull_meV_per_atom": 0, "magnetic_order": "none"}, "run_times": {"this_property": ["The learned potential PET-OMat, first guess at the structure, which DFT may not use (9 atoms): 13 s on 4 vCPUs (AMD EPYC).", "The learned potential PET-OMat, screening and relaxations of candidate slabs, 3 runs (at most 112 atoms): from 20 s (1 face) to 3.5 min (11 faces) on 16 vCPUs, summing to 4.4 min.", "r²SCAN relaxation in a fixed cell, 3 runs (cell with vacuum): from 37 s (18 atoms, 40 k-points, 4 steps) to 93 s (36 atoms, 25 k-points, 5 steps) on 16 vCPUs (AMD EPYC), summing to 2.8 min.", "r²SCAN single point, 3 runs (cell with vacuum): from 39 s (27 atoms, 64 k-points) to 86 s (36 atoms, 49 k-points) on 16 vCPUs (AMD EPYC), summing to 2.9 min.", "r²SCAN single point, 3 runs (9 atoms): from 36 s (896 k-points) to 2.5 min (1,127 k-points) on 4 vCPUs (AMD EPYC), summing to 5.0 min.", "Together these used 3.1 vCPU-hours.", "These runs were for 3 cuts of its faces together."]}}